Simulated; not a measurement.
{"material": "amorphous SiO₂/largely crystalline HfO₂ with an oxide layer of 50% B and 50% Ca, at 10.9×10¹⁴ cations/cm²", "family": "thinner and thicker dipole layers between amorphous silica and largely crystalline hafnia", "design": {"dopant": "B", "codopant": "Ca", "share": 50, "cations": 12}, "added_cations_1e14_per_cm2": {"B": 5.44, "Ca": 5.44}, "method": "Learned potentials made this structure. NEP89 quenched the two films, and PET-MAD relaxed them, and then, with every mass set to 25 u, melted the middle of the stack at 5000 K, held it at 3200 K for 4.5 ps, cooled it to 1400 K in 9 ps and then to 100 K, and relaxed it. r²SCAN at 500 eV (PAW, Γ point, dipole correction) then relaxed it for up to 12 steps, towards 0.12 eV/Å. Atoms tagged 0 stayed where the potentials put them, and those tagged 2 moved as one body. The undoped stacks' and crystalline oxides' values were calculated beforehand in the DFT code, with the same PAW files. A threshold shift is the vacuum step of a blank, which is the same stack with a layer of HfO₂, less this stack's. The blank's layer has as many cations as this one. What HSE06 adds to the blank is taken from a blank with eight. No cell was tested for whether bonds still join the silica to the hafnia.", "check_against_measurements": "At this dose the method failed its check. With La, Al and Y, mean shifts from the blank were 0.37 V off, where predicting no shift gives 0.29, though the three came out in the measured order. From the stack with no layer, which wasn't the check's zero, they were 0.20 V off. The measured values were interpolated or scaled from other doses, and the other elements and quantities are unchecked at this one. No measured shift was compared for B. No measured shift was compared for Ca.", "limits": "There is no silicon channel, gate metal or fixed charge, and the layer was put at the interface by hand. The potentials have no explicit long-range electrostatics. PET-MAD's energies favour large dipoles more than r²SCAN's do, so it probably exaggerates differences between layers. The slab's free faces can set its gap. The melt's height is fixed by an assumed volume for each oxide, which the added thickness mostly repeats.", "note": "This is one small glass. Its step scatters from glass to glass by 0.6 to 1.2 V, depending on the layer, so only the mean of many is a prediction. A state's shares are as the DFT code divides it among the atoms, and another division would give other shares.", "zero_of_the_shifts": "The blank only adds HfO₂ to HfO₂, which should shift nothing, yet its vacuum step lies 0.41 ± 0.05 V from that of the stack with no layer, for an unknown cause. So the zero of these shifts is unsure by about that much, and those from the blank were mostly more negative than the measured ones.", "threshold_shift_of_all_cells_V": {"mean": -0.853, "standard_error": 0.074, "cells": 128, "mean_from_the_stack_with_no_layer": -0.443}, "r2SCAN": {"vacuum_step_hafnia_less_silica_eV": 1.083, "slab_gap_eV": 3.061, "highest_filled_state_shares": {"O": 0.96, "Si": 0.0, "Hf": 0.04, "B": 0.0, "Ca": 0.0}, "lowest_empty_state_shares": {"O": 0.68, "Si": 0.29, "Hf": 0.01, "B": 0.0, "Ca": 0.02}, "threshold_shift_V": -2.14, "largest_force_left_eV_per_angstrom": 0.267, "dopants": {"B": {"effective_coordination_number": 3.11, "oxygen_bond_angstrom": 1.392, "share_of_its_oxygens_on_Si": 0.22, "share_of_its_oxygens_on_Hf": 0.72}, "Ca": {"effective_coordination_number": 4.74, "oxygen_bond_angstrom": 2.351, "share_of_its_oxygens_on_Si": 0.22, "share_of_its_oxygens_on_Hf": 0.85}}, "Si_O_Si_bridges": 44, "oxygens_on_one_Si": 8, "O_O_bonds": 0}, "structure_from_the_learned_potentials": {"cell_angstrom": [10.5, 10.5, 30.0], "elements": "O Si O O Si O O O Si O O O Si Si O O Si O O Si Si Si O O O O O O O Si Si O O Si O Si Si O Si O O O O O O O Si O O Si O Si O Si O Si O O O Si O O O Si O O Si Si O O O O O O Hf O O Hf O Hf O Hf O O Hf O O O O O O Hf O O Hf Hf O O Hf O Hf O O O O O O Hf Hf Hf O Hf O Hf Hf O Hf O O O O Hf O O O Hf Hf O O Hf O O O Hf O O Hf O O O Hf O O O B O O O O B Ca O B O Ca Ca O O B O Ca O O B O Ca O Ca O B O", "tags": "111010011110011110000000011011011100110100001000111110100110100100001011222122221211212122112121111122112111112221121122112212211222121112221221111111111111111111111111111", "positions_angstrom": [[0.513, 7.703, 12.455], [9.824, 8.82, 12.322], [5.801, 5.918, 9.567], [5.727, 4.44, 7.581], [4.458, 6.732, 13.157], [9.86, 3.636, 6.181], [4.069, 10.345, 7.92], [7.293, 7.806, 10.468], [1.603, 10.44, 13.202], [6.966, 3.868, 9.996], [5.534, 7.692, 12.458], [3.89, 1.062, 5.577], [5.192, 7.603, 6.365], [6.026, 1.067, 11.341], [0.695, 5.41, 10.647], [3.206, 5.788, 9.502], [1.597, 6.27, 9.602], [2.062, 2.992, 5.93], [9.553, 6.292, 6.339], [6.739, 4.906, 8.738], [4.602, 10.347, 6.374], [10.162, 10.208, 6.807], [0.714, 2.523, 8.117], [4.682, 3.587, 5.493], [3.867, 2.398, 7.836], [8.569, 8.186, 13.108], [0.028, 10.148, 12.93], [0.279, 1.008, 6.01], [8.85, 2.198, 9.228], [8.448, 8.596, 9.642], [3.622, 2.554, 6.216], [1.817, 7.758, 10.263], [5.158, 1.676, 12.527], [5.922, 8.413, 11.096], [6.201, 0.14, 6.542], [4.479, 6.776, 9.209], [2.002, 7.882, 11.881], [0.609, 1.634, 10.53], [4.22, 1.172, 8.862], [3.026, 1.014, 9.956], [7.399, 4.626, 5.605], [4.439, 8.884, 5.667], [8.222, 4.952, 8.052], [5.248, 6.187, 5.57], [5.499, 1.518, 9.803], [1.017, 6.368, 8.047], [5.783, 4.693, 5.988], [9.318, 7.638, 8.675], [9.088, 6.02, 12.266], [10.209, 4.904, 11.921], [2.523, 9.295, 12.491], [2.152, 1.891, 11.004], [0.496, 4.338, 13.224], [8.778, 4.847, 6.505], [6.131, 9.971, 11.343], [7.301, 9.563, 7.045], [8.658, 9.953, 6.266], [2.765, 3.345, 11.233], [3.003, 6.717, 12.408], [10.303, 7.266, 7.431], [7.5, 1.758, 11.425], [10.142, 0.188, 8.361], [4.367, 7.405, 7.736], [8.199, 2.889, 10.522], [7.586, 9.566, 8.647], [0.325, 8.695, 6.777], [10.347, 1.604, 9.128], [0.586, 2.57, 6.502], [9.318, 3.699, 11.289], [6.732, 8.081, 6.642], [9.414, 9.216, 10.783], [4.647, 8.089, 10.139], [8.746, 9.494, 22.492], [5.246, 6.771, 22.692], [1.747, 8.246, 24.078], [4.03, 8.161, 20.042], [3.488, 1.85, 24.501], [10.493, 0.409, 22.971], [5.239, 4.242, 22.495], [10.493, 5.658, 22.978], [9.369, 9.501, 16.767], [5.248, 8.245, 24.082], [6.602, 8.194, 20.2], [0.02, 0.83, 20.872], [6.994, 0.407, 22.979], [3.574, 0.402, 20.882], [6.992, 1.847, 24.506], [7.391, 0.985, 15.143], [10.496, 9.541, 24.445], [1.744, 6.771, 22.69], [5.314, 1.732, 19.161], [8.693, 0.928, 20.01], [1.743, 1.522, 22.686], [5.179, 6.81, 18.053], [8.74, 2.994, 24.082], [0.054, 9.372, 18.327], [1.857, 10.312, 18.493], [8.426, 6.778, 18.631], [5.531, 1.161, 14.898], [3.39, 5.752, 20.758], [1.74, 2.993, 24.079], [6.999, 9.541, 24.455], [2.409, 2.728, 19.298], [5.256, 9.966, 18.33], [3.496, 7.101, 24.501], [5.172, 1.382, 16.84], [5.406, 4.408, 19.432], [6.009, 2.942, 20.525], [6.533, 4.617, 14.575], [1.574, 6.048, 19.753], [10.492, 1.846, 24.503], [3.494, 5.658, 22.976], [8.745, 6.772, 22.691], [8.767, 1.037, 16.615], [1.894, 1.103, 20.03], [8.743, 1.524, 22.689], [10.122, 3.599, 15.161], [7.274, 0.706, 18.046], [3.498, 9.543, 24.453], [10.497, 7.099, 24.506], [10.361, 6.242, 20.818], [8.528, 7.326, 20.467], [5.251, 9.492, 22.496], [5.244, 1.52, 22.692], [7.899, 2.826, 19.989], [8.747, 8.245, 24.079], [6.993, 5.657, 22.98], [9.086, 9.24, 19.682], [0.371, 4.84, 18.592], [3.493, 0.408, 22.976], [6.984, 4.289, 24.456], [1.75, 9.492, 22.492], [1.251, 7.721, 18.729], [5.24, 2.995, 24.081], [6.89, 0.46, 20.889], [9.9, 0.938, 18.392], [5.206, 9.726, 20.367], [8.734, 4.244, 22.498], [6.998, 7.097, 24.507], [1.74, 4.242, 22.496], [5.232, 6.446, 20.09], [10.486, 4.289, 24.452], [3.489, 4.292, 24.453], [10.307, 1.452, 15.184], [8.311, 6.808, 13.099], [6.172, 5.382, 16.394], [0.616, 4.964, 16.212], [8.298, 3.858, 14.361], [6.008, 7.811, 16.145], [5.763, 6.584, 16.855], [2.833, 3.607, 13.598], [9.031, 3.064, 16.795], [5.747, 0.838, 18.046], [1.842, 0.228, 14.789], [8.647, 4.517, 18.534], [4.82, 3.95, 11.069], [5.119, 3.152, 14.759], [1.773, 2.616, 15.281], [1.186, 1.412, 15.156], [2.46, 5.341, 17.804], [3.955, 3.384, 17.892], [5.053, 9.625, 14.883], [4.3, 7.331, 14.652], [1.163, 5.012, 17.467], [7.07, 5.82, 20.897], [7.324, 8.735, 17.875], [7.314, 6.321, 13.835], [3.356, 8.576, 17.993], [2.108, 1.336, 12.545], [5.155, 8.334, 15.168], [4.903, 5.164, 13.083]]}, "structure_after_r2SCAN": {"cell_angstrom": [10.5, 10.5, 30.0], "elements": "O Si O O Si O O O Si O O O Si Si O O Si O O Si Si Si O O O O O O O Si Si O O Si O Si Si O Si O O O O O O O Si O O Si O Si O Si O Si O O O Si O O O Si O O Si Si O O O O O O Hf O O Hf O Hf O Hf O O Hf O O O O O O Hf O O Hf Hf O O Hf O Hf O O O O O O Hf Hf Hf O Hf O Hf Hf O Hf O O O O Hf O O O Hf Hf O O Hf O O O Hf O O Hf O O O Hf O O O B O O O O B Ca O B O Ca Ca O O B O Ca O O B O Ca O Ca O B O", "tags": "111010011110011110000000011011011100110100001000111110100110100100001011222122221211212122112121111122112111112221121122112212211222121112221221111111111111111111111111111", "positions_angstrom": [[0.447, 7.82, 12.441], [9.759, 8.934, 12.309], [5.82, 5.952, 9.519], [5.727, 4.44, 7.581], [4.377, 6.924, 13.126], [9.86, 3.636, 6.181], [4.069, 10.345, 7.92], [7.326, 7.705, 10.45], [1.502, 10.583, 13.211], [6.924, 3.854, 9.976], [5.479, 7.904, 12.492], [3.89, 1.062, 5.577], [5.192, 7.603, 6.365], [6.093, 0.956, 11.242], [0.653, 5.527, 10.63], [3.164, 5.876, 9.504], [1.59, 6.364, 9.605], [2.062, 2.992, 5.93], [9.553, 6.292, 6.339], [6.739, 4.906, 8.738], [4.602, 10.347, 6.374], [10.162, 10.208, 6.807], [0.714, 2.523, 8.117], [4.682, 3.587, 5.493], [3.867, 2.398, 7.836], [8.509, 8.304, 13.098], [-0.065, 10.284, 12.894], [0.279, 1.008, 6.01], [8.832, 2.146, 9.258], [8.432, 8.58, 9.64], [3.622, 2.554, 6.216], [1.759, 7.879, 10.233], [5.071, 1.377, 12.387], [5.981, 8.388, 11.062], [6.201, 0.14, 6.542], [4.479, 6.776, 9.209], [1.926, 8.025, 11.854], [0.646, 1.711, 10.509], [4.22, 1.172, 8.862], [3.054, 1.062, 9.984], [7.399, 4.626, 5.605], [4.439, 8.884, 5.667], [8.222, 4.952, 8.052], [5.248, 6.187, 5.57], [5.57, 1.41, 9.724], [1.017, 6.368, 8.047], [5.783, 4.693, 5.988], [9.318, 7.638, 8.675], [8.995, 6.159, 12.178], [10.113, 5.042, 11.85], [2.421, 9.436, 12.492], [2.189, 1.978, 11.015], [0.389, 4.491, 13.149], [8.778, 4.847, 6.505], [6.439, 9.912, 11.191], [7.301, 9.563, 7.045], [8.658, 9.953, 6.266], [2.874, 3.406, 11.261], [2.937, 6.864, 12.358], [10.303, 7.266, 7.431], [7.435, 1.875, 11.473], [10.142, 0.188, 8.361], [4.367, 7.405, 7.736], [8.18, 2.925, 10.503], [7.586, 9.566, 8.647], [0.325, 8.695, 6.777], [10.347, 1.604, 9.128], [0.586, 2.57, 6.502], [9.287, 3.819, 11.176], [6.732, 8.081, 6.642], [9.367, 9.279, 10.757], [4.688, 8.102, 10.123], [8.251, 9.758, 22.289], [4.752, 7.035, 22.488], [1.252, 8.509, 23.874], [3.547, 8.406, 19.753], [2.994, 2.113, 24.298], [9.998, 0.672, 22.768], [4.745, 4.505, 22.291], [9.998, 5.921, 22.775], [8.988, 9.778, 16.636], [4.754, 8.508, 23.878], [6.121, 8.474, 20.025], [-0.464, 1.057, 20.68], [6.5, 0.671, 22.775], [3.125, 0.71, 20.67], [6.497, 2.11, 24.303], [7.169, 1.149, 14.893], [10.002, 9.804, 24.241], [1.25, 7.034, 22.486], [4.854, 2.042, 18.856], [8.203, 1.204, 19.857], [1.248, 1.785, 22.482], [4.868, 6.988, 17.852], [8.246, 3.257, 23.879], [-0.387, 9.669, 18.231], [1.413, 10.61, 18.346], [7.97, 7.063, 18.464], [5.315, 1.248, 14.651], [2.913, 6.038, 20.582], [1.246, 3.256, 23.875], [6.505, 9.804, 24.251], [1.899, 3.03, 19.138], [4.815, 10.253, 18.11], [3.001, 7.365, 24.298], [4.835, 1.634, 16.531], [4.89, 4.64, 19.322], [5.518, 3.112, 20.346], [6.474, 4.739, 14.52], [1.102, 6.358, 19.612], [9.998, 2.11, 24.299], [2.999, 5.921, 22.773], [8.25, 7.035, 22.487], [8.404, 1.279, 16.489], [1.416, 1.405, 19.887], [8.248, 1.788, 22.486], [9.886, 3.746, 15.06], [6.857, 0.98, 17.84], [3.004, 9.807, 24.249], [10.003, 7.362, 24.302], [9.866, 6.513, 20.622], [8.041, 7.604, 20.308], [4.757, 9.755, 22.293], [4.75, 1.784, 22.489], [7.4, 3.095, 19.785], [8.252, 8.508, 23.876], [6.499, 5.92, 22.776], [8.564, 9.537, 19.502], [-0.073, 5.16, 18.384], [2.999, 0.671, 22.772], [6.489, 4.553, 24.252], [1.256, 9.756, 22.288], [0.782, 8.021, 18.565], [4.746, 3.259, 23.877], [6.348, 0.798, 20.671], [9.466, 1.258, 18.256], [4.703, 9.951, 20.159], [8.24, 4.507, 22.294], [6.503, 7.361, 24.303], [1.246, 4.506, 22.292], [4.759, 6.666, 19.903], [9.991, 4.553, 24.248], [2.994, 4.556, 24.249], [10.149, 1.644, 15.236], [8.248, 6.929, 13.064], [6.017, 5.468, 16.349], [0.334, 5.185, 16.023], [8.182, 3.967, 14.012], [5.926, 7.878, 15.998], [5.59, 6.699, 16.754], [2.564, 3.963, 13.567], [8.597, 3.36, 16.548], [5.32, 1.117, 17.799], [1.667, 0.385, 14.803], [8.183, 4.804, 18.384], [5.061, 3.642, 11.63], [5.081, 3.266, 14.212], [1.639, 2.798, 15.216], [1.027, 1.598, 15.155], [2.057, 5.678, 17.685], [3.465, 3.666, 17.791], [4.902, 9.73, 14.841], [4.105, 7.483, 14.614], [0.78, 5.314, 17.313], [6.604, 6.099, 20.691], [6.894, 9.024, 17.758], [7.262, 6.444, 13.813], [2.862, 8.882, 17.75], [2.045, 1.46, 12.561], [5.016, 8.443, 15.12], [4.885, 5.402, 13.069]]}, "run_times": ["melt and quench of 2 cells with the learned potential PET-MAD, 64 runs (171 atoms): 2,069 to 6,524 s each on 4 vCPUs (AMD EPYC, Intel Xeon).", "r²SCAN relaxation, 128 runs (171 atoms): 123 to 849 s each on 16 vCPUs (AMD EPYC, Intel Xeon).", "HSE06 single point, 4 runs (171 atoms): 473 to 707 s each on 16 vCPUs (AMD EPYC)."]}